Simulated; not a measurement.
{"material": "amorphous Ta₄₀Ti₃₆Si₂₄", "nominal_atomic_percent": {"Si": 24.0, "Ta": 40.0, "Ti": 36.0}, "how_its_cells_were_made": "The learned potential PET-MAD-S 1.6 cooled 6 melts of about 100 atoms (starting temperature 2700 to 3100 K) at 30 to 34 K/ps, with its pressure corrected to DFT's, to 45% of their starting temperature, and then to 300 K in a few ps. VASP, in r²SCAN at one k-point, without spin, then relaxed each glass's atoms and volume at 0 K. So fast a quench leaves more disorder than a real glass has, and the composition may really crystallise or unmix.", "cell": "Number 5 of 6. One cell's values scatter about the glass's.", "atoms_in_the_cell": {"Si": 24, "Ta": 40, "Ti": 36}, "structure": {"method": "A learned potential's quench, relaxed in r²SCAN by VASP.", "cubic_cell_side_angstrom": 11.852, "positions_angstrom": {"Si": [[2.16, 0.28, 1.11], [3.17, 5.94, 10.21], [5.84, 1.55, 1.64], [2.09, 8.94, 7.23], [6.43, 5.18, 10.85], [9.48, 9.04, 9.38], [0.96, 7.57, 3.52], [5.47, 9.02, 10.16], [2.54, 5.72, 5.35], [2.62, 11.49, 10.42], [3.49, 1.88, 5.23], [9.94, 6.72, 2.3], [9.31, 3.54, 4.17], [4.08, 8.45, 2.35], [5.77, 11.03, 6.46], [0.08, 5.85, 8.19], [8.58, 0.33, 11.83], [6.16, 1.56, 9.56], [5.63, 4.45, 7.36], [8.91, 4.84, 10.97], [11.75, 1.52, 8.53], [0.0, 4.18, 11.52], [9.53, 10.59, 2.83], [7.33, 7.92, 5.25]], "Ta": [[5.19, 4.26, 1.18], [11.13, 11.52, 4.5], [8.34, 5.83, 4.15], [8.7, 1.08, 4.72], [1.94, 7.79, 0.91], [3.97, 1.73, 11.51], [7.41, 3.37, 5.85], [5.57, 9.53, 4.29], [11.32, 5.26, 4.12], [7.71, 10.87, 9.74], [7.58, 7.55, 10.51], [7.24, 9.01, 7.75], [11.42, 2.27, 4.17], [7.28, 2.8, 11.68], [0.43, 5.72, 1.66], [10.67, 3.85, 9.16], [5.29, 6.59, 8.9], [2.88, 1.53, 8.64], [7.61, 6.11, 1.16], [3.23, 11.09, 5.94], [8.12, 10.37, 5.19], [4.73, 11.23, 8.92], [3.66, 2.42, 2.54], [3.68, 9.87, 0.18], [9.12, 1.51, 9.45], [10.7, 11.28, 10.26], [2.86, 8.56, 9.75], [3.16, 5.85, 2.78], [9.24, 1.61, 2.19], [5.93, 11.52, 11.64], [1.65, 3.91, 9.42], [5.05, 6.61, 5.88], [9.62, 8.03, 6.72], [8.97, 9.63, 0.32], [1.87, 3.59, 4.07], [1.18, 11.08, 8.36], [0.76, 6.53, 10.54], [7.64, 0.65, 7.3], [5.82, 0.92, 4.42], [4.69, 6.91, 0.18]], "Ti": [[7.11, 3.39, 2.94], [7.68, 3.75, 8.76], [1.85, 0.56, 3.68], [9.89, 5.09, 6.45], [10.18, 2.25, 11.72], [2.61, 4.37, 0.29], [10.07, 11.06, 7.43], [6.26, 8.99, 1.11], [0.39, 7.13, 6.06], [2.56, 6.49, 7.79], [1.81, 9.98, 2.62], [0.75, 9.82, 11.32], [7.51, 6.14, 7.08], [0.67, 9.7, 5.38], [11.38, 11.85, 1.38], [8.11, 8.49, 2.86], [0.68, 2.66, 1.67], [10.36, 8.39, 4.31], [0.01, 8.55, 8.64], [3.07, 8.27, 4.89], [4.88, 4.02, 4.64], [5.83, 6.71, 3.18], [10.04, 2.33, 6.74], [0.64, 3.94, 6.65], [4.54, 8.85, 7.35], [0.87, 1.52, 10.92], [4.4, 11.33, 2.34], [1.13, 1.21, 6.25], [4.59, 3.83, 9.72], [9.59, 6.49, 8.94], [5.21, 1.88, 7.12], [3.25, 3.87, 7.0], [11.27, 8.88, 1.76], [9.77, 4.27, 1.66], [7.2, 11.31, 2.39], [10.19, 7.16, 11.59]]}}, "density": {"method": "The volume that VASP's r²SCAN gave after the learned potential's quench.", "known_error": "Against 31 measured amorphous metals it was 3% high on average, and its root-mean-square error in a change was 9%.", "g_per_cm3": 9.61}, "resistivity": {"method": "Calculated by the Kubo–Greenwood formula, in r²SCAN without spin, by our plane-wave PAW DFT code, at 500 eV on a shifted 3×3×3 mesh. The formula's delta function is broadened to a half-width of 0.1 eV at 1/e of its height. The conductivity is averaged over the axes. The structure is VASP's relaxed one, with no thermal motion, so the temperature enters only by the Fermi function. Spin–orbit coupling, localisation beyond the cell, and a real sample's impurities, voids and surfaces are left out.", "known_error": "It narrowly missed our bar on 93 measured amorphous metals with under 40% of Mn, Fe and Co. It was about 10% low on average, and the root-mean-square error of the logarithm was 26% (32% among films), against 53% for one constant. By a split made afterwards, the 71 that are based on transition metals give 21% against 28%, with 83% of clearly different pairs in the right order, where our bar is 85%. All ten that measure over 300 µΩ cm came out at 0.4 to 0.7 of that. Only one of the 93 held nitrogen, and none was a boride or phosphide of an early transition metal.", "cautions": ["Some of these results are doubtful; see the notes after them."], "at_300_k_microohm_cm": 207.0, "at_other_broadenings_microohm_cm": {"0.05 eV": 217.0, "0.2 eV": 193.0, "0.4 eV": 179.0}, "notes_on_the_results": {"cautions": ["In this cell, the program found no broadening at which the conductivity is level at 300 K.", "The ten checked alloys that were calculated at over 200 µΩ cm came out at 0.5 to 1.4 of their measured values, and mostly too low."]}}, "density_of_states": {"method": "Our sums over the same levels, in r²SCAN without spin, by our plane-wave PAW DFT code, each broadened by exp(−x²/s²) with s = 0.15 eV, and counting both spins.", "known_error": "It wasn't checked against measurements. A measured Sommerfeld coefficient is larger than the bare one, by the electrons' coupling to vibrations and spins.", "at_the_fermi_level_per_ev_and_atom": 0.73}, "run_times": ["r²SCAN ground state and Kubo–Greenwood sums in our DFT code (100 atoms): 235 s on 16 vCPUs (AMD EPYC)."]}